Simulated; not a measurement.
{"formula": "Mn2TaTe3", "space_group": "P2_1/m", "property": "one free layer's structure and bands, and the energy to peel it off the crystal", "method": {"name": "r²SCAN+rVV10", "program": "dft", "known_error": "Layers with moments or a Hubbard U are all but untested against measurement, and in our tests of r²SCAN+rVV10 on others its exfoliation energies lay within the wide scatter of measurements for three crystals and 35% under the one measurement for a fourth, and of gapless layers only graphene has been compared, whose work function it put 0.3 eV too low."}, "notes": ["The layer's values leave out spin–orbit coupling.", "The free layer keeps the order of spins that it has within the crystal, and no other was tried.", "r²SCAN can give a metal moments that the real one lacks, so the layer's may be false, and so may the bands that it has with them.", "The shortest contact between the crystal's layers is Te–Te.", "The layer was relaxed with about 14 Å of vacuum between its images, keeping its symmetry, and wasn't tested for distortions or unstable vibrations. Its cell is converged to about 0.3% by its stress, with any steps made between relaxations in fixed cells.", "The space group and the ground state are the bulk crystal's, as are the sizes of the errors in the later notes, though their warnings about the method hold for the layer too.", "The remaining notes are on the crystal's structure and ground state.", "The magnetic orders were compared without spin–orbit coupling, which is strong on Ta, and can change which is lowest.", "r²SCAN+rVV10 can give a metal moments that are too large, or that the real one lacks, and can choose the wrong order.", "r²SCAN's large moments on Mn made several metals' volumes over 5% too large in our tests."], "caution": "Some of these results are doubtful; see the notes after them.", "structure": {"free_layer": {"layer_group_in_its_standard_setting": "p2_1/m11", "cell": {"a": 3.842, "b": 22.996, "gamma": 90.0}, "columns": ["element", "x", "y", "height_Å", "moment_within_its_sphere_μB"], "atoms": [["Mn", 0.75, 0.4827, -0.879, -3.59], ["Mn", 0.75, 0.9827, -0.879, 3.59], ["Mn", 0.75, 0.2976, -0.152, -3.83], ["Mn", 0.75, 0.7976, -0.152, 3.83], ["Mn", 0.25, 0.2024, 0.152, 3.83], ["Mn", 0.25, 0.7024, 0.152, -3.83], ["Mn", 0.25, 0.0173, 0.879, 3.59], ["Mn", 0.25, 0.5173, 0.879, -3.59], ["Ta", 0.75, 0.1014, -0.032, -0.75], ["Ta", 0.75, 0.6015, -0.032, 0.75], ["Ta", 0.25, 0.3986, 0.032, 0.75], ["Ta", 0.25, 0.8985, 0.032, -0.75], ["Te", 0.75, 0.3789, -2.016, 0.0], ["Te", 0.75, 0.8789, -2.016, 0.0], ["Te", 0.25, 0.053, -1.9, -0.02], ["Te", 0.25, 0.553, -1.9, 0.02], ["Te", 0.75, 0.2008, -1.694, -0.01], ["Te", 0.75, 0.7008, -1.694, 0.01], ["Te", 0.25, 0.2992, 1.694, 0.01], ["Te", 0.25, 0.7992, 1.694, -0.01], ["Te", 0.75, 0.447, 1.9, 0.02], ["Te", 0.75, 0.947, 1.9, -0.02], ["Te", 0.25, 0.1211, 2.016, 0.0], ["Te", 0.25, 0.6211, 2.016, 0.0]], "relaxed_in": "r²SCAN+rVV10"}, "bulk_crystal": {"cell": {"a": 7.779, "b": 3.832, "c": 10.537, "beta": 103.51}, "sites": [["Mn", "2e", 0.0536, 0.25, 0.4243], ["Mn", "2e", 0.6149, 0.25, 0.0873], ["Ta", "2e", 0.2021, 0.25, 0.702], ["Te", "2e", 0.5664, 0.25, 0.8251], ["Te", "2e", 0.7059, 0.25, 0.4772], ["Te", "2e", 0.9639, 0.25, 0.166]], "relaxed_in": "r²SCAN+rVV10", "starting_structure": "a calculated one from the Alexandria database"}}, "values": {"exfoliation_energy_meV_per_Å2": 21.2, "exfoliation_energy_meV_per_atom": 78, "layer_band_gap_eV": 0.0, "layer_states_at_fermi_level_per_eV_per_atom": 0.21, "layer_band_overlap_eV": 0.05, "layer_work_function_eV": 4.38, "layer_magnetic_order": "antiferromagnetic", "layer_thickness_between_outermost_nuclei_Å": 4.03, "layer_strain_when_freed_percent": {"least": -0.4, "greatest": 0.3}, "layer_spacing_in_the_crystal_Å": 6.9, "shortest_contact_between_layers_Å": 3.86}, "ground_state": {"method": "r²SCAN+rVV10", "program": "dft", "energy_above_hull_meV_per_atom": 137, "magnetic_order": "antiferromagnetic"}, "notes_on_the_results": {"notes": ["The layer's bands overlap only slightly, and the method makes gaps too narrow, so the real layer may have one.", "The cell given is the layer's magnetic one, with 2 times the area of its chemical cell."]}, "run_times": {"this_property": ["r²SCAN+rVV10 single point, 12 runs (24 atoms, spin-polarised): from 61 s (45 k-points, cell with vacuum) to 7.0 min (450 k-points) on 16 vCPUs (Intel Xeon), summing to 46 min.", "r²SCAN+rVV10 relaxation in a fixed cell, 4 runs (24 atoms, 45 k-points, spin-polarised, cell with vacuum): from 60 s to 2.0 min (both of those: 4 steps) on 16 vCPUs (Intel Xeon), summing to 5.5 min.", "r²SCAN+rVV10 single point with band energies, 3 runs (24 atoms, 45 k-points, spin-polarised, cell with vacuum): from 2.1 min (bands at 15 k-points) to 3.3 min (bands at 62 k-points) on 16 vCPUs (Intel Xeon), summing to 8.5 min.", "Together these used 16 vCPU-hours."]}}